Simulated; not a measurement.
{"formula": "Sc3Ag", "space_group": "Imma", "property": "electric field gradients and quadrupole couplings", "method": {"name": "r²SCAN", "program": "dft", "known_error": "In our tests on 74 crystals, 83 quadrupole couplings of various elements lay typically 10% from the measured ones, and within 25% four times in five, though small ones can be far off."}, "notes": ["The gradients are for atoms at rest. Vzz is the tensor's principal value of largest size. A coupling is the size of eQVzz/h, for the isotope's tabulated quadrupole moment Q (Stone, IAEA, INDC(NDS)-0833, 2021). A site's number counts its element's sites in the structure's order."], "caution": "Some of these results are doubtful; see the notes after them.", "values": {"sites": {"Sc1": {"Vzz_1e21_V_per_m2": 1.72, "asymmetry": 0.11, "Vzz_axis": "along b", "isotope": "45Sc", "quadrupole_coupling_size_MHz": 9.17, "highest_NQR_line_MHz": 1.96}, "Sc2": {"Vzz_1e21_V_per_m2": 1.73, "asymmetry": 0.77, "Vzz_axis": "at 81° to its shortest bond (to Ag)", "isotope": "45Sc", "quadrupole_coupling_size_MHz": 9.18, "highest_NQR_line_MHz": 1.84}, "Ag": {"Vzz_1e21_V_per_m2": 5.16, "asymmetry": 0.55}}}, "structure": {"cell": {"a": 6.316, "b": 8.822, "c": 6.387}, "sites": [["Sc", "4e", 0, 0.25, 0.0884], ["Sc", "8g", 0.25, 0.5481, 0.25], ["Ag", "4e", 0, 0.25, 0.5036]], "relaxed_in": "r²SCAN", "starting_structure": "a calculated one from the Alexandria database"}, "ground_state": {"method": "r²SCAN", "program": "dft", "energy_above_hull_meV_per_atom": 16, "magnetic_order": "none"}, "notes_on_the_results": {"notes": ["At Ag, a coarser mesh of k-points may change the gradient by up to a quarter, or by 0.04 × 10²¹ V/m² where it is small."]}, "run_times": {"this_property": ["r²SCAN single point with electric field gradients, 2 runs (8 atoms): 11 s (10×10×10 k-mesh) and 19 s (13×13×13 k-mesh) on 16 vCPUs (AMD EPYC)."]}}